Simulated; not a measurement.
{"formula": "Ca2PtGe3", "space_group": "Cm", "property": "orbital make-up of the electronic states", "method": {"name": "r²SCAN, with Löwdin's projections of the states", "program": "our DFT code", "known_error": "In our tests on 61 crystals, our DFT code and VASP agreed within 0.05 eV on a centre and 1 point on a share nine times in ten, but another choice of orbitals often changes a share by 10 to 60% of itself, and typically moves a centre by 0.1 eV, or by 0.3 for an early metal's d and 0.7 for a metal's p."}, "notes": ["Our DFT code projects the states on free atoms' orbitals, made orthogonal by Löwdin's method, and our own script averages over energy, so counts and shares are approximate.", "A shell's centre is the mean energy of the middle 80% of its filled states, over all its element's atoms, and its marks are the means around their 10% and 90% points. Its count includes its share of the bonds, so a formally empty shell has one too.", "Energies are from the Fermi level, and states are counted down to −12 eV, or −17 for Ge 4s and Ge 4p. A shell may have gaps between its marks, so its centre is a mean and needn't be a level. Weight in a distant band can pull a mark far out, and the centre too.", "Densities of states are of both spins, and are converged to about 5%, except beside narrow peaks and in dips. Those at the Fermi level are averaged over about 0.1 eV, so beside a steep edge they take in its tail.", "The rest of the states lies in shells that aren't named, such as most elements' outer s, or in no orbital, as between the atoms. Most metals' empty p shells aren't projected on, so their neighbours' counts and shares take in part of that weight.", "The empty d shell of Ca is projected on for the shares, and not for the counts.", "The d shell of Ca is wide enough to take in part of the neighbours' states, so its weight at the Fermi level can be too high.", "These states are calculated without spin–orbit coupling, which would split Pt 5d."], "structure": {"cell": {"a": 10.245, "b": 4.536, "c": 7.265, "beta": 133.42}, "sites": [["Ca", "2a", 0, 0, 0], ["Ca", "2a", 0.1062, 0, 0.6102], ["Pt", "2a", 0.384, 0, 0.577], ["Ge", "2a", 0.3872, 0, 0.2139], ["Ge", "2a", 0.6972, 0, 1.0015], ["Ge", "2a", 0.7201, 0, 0.3981]], "relaxed_in": "r²SCAN", "starting_structure": "a calculated one from the Alexandria database"}, "values": {"filled_shells": {"Pt 5d": {"electrons_per_atom": 9.2, "centre_eV": -3.66, "lower_mark_eV": -5.0, "upper_mark_eV": -1.9}, "Ge 4s": {"electrons_per_atom": 1.6, "centre_eV": -8.84, "lower_mark_eV": -11.3, "upper_mark_eV": -3.0}, "Ge 4p": {"electrons_per_atom": 3.1, "centre_eV": -3.39, "lower_mark_eV": -7.4, "upper_mark_eV": -0.7}}, "states_at_the_fermi_level_per_eV_per_atom": 0.24, "mean_states_per_eV_per_atom_in_ranges_from_the_fermi_level": {"−1.5 to 0 eV": 0.37, "−0.3 to 0 eV": 0.24, "0 to 0.3 eV": 0.21, "0 to 1.5 eV": 0.43}, "shares_at_the_fermi_level_percent": {"Ge 4p": 52, "Ca 3d": 20, "Pt 5d": 11, "Ge 4s": 8, "the rest": 9}, "states_at_the_fermi_level_per_eV_per_atom_of_its_element": {"Ca 3d": 0.15, "Pt 5d": 0.17, "Ge 4s": 0.037, "Ge 4p": 0.25}}, "ground_state": {"method": "r²SCAN", "program": "our DFT code", "energy_above_hull_meV_per_atom": 97, "magnetic_order": "none"}, "notes_on_the_results": {"notes": ["Within 1.5 eV of the Fermi level the density of states, per eV and atom and averaged over about 0.1 eV, is highest (0.78) at −0.75 eV. It stays above half of that from −0.97 to −0.58 eV. Within 1.5 eV of the Fermi level it is lowest (0.19) at +0.25 eV.", "The remaining notes are on the crystal's structure and ground state.", "The crystal lies 97 meV per atom above another structure of this formula, one from OQMD in space group P6/mmm."]}, "run_times": {"this_property": ["Our DFT code, r²SCAN single point with density of states, 2 runs (6 atoms, 9×9×9 k-mesh, 17×17×17 k-mesh for the density of states): 45 s to 1.8 min each on 16 vCPUs.", "Of these, the runs added for the analysis of the shells (methods run: r²SCAN) used 12 vCPU-minutes.", "Of these, the runs added for the analysis of the Fermi level (methods run: r²SCAN) used 29 vCPU-minutes.", "A calculation may also rest on runs that weren't added for it."]}}